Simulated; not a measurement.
{"formula": "K2Mg(NH2)4", "space_group": "P2_1/c", "property": "Seebeck coefficient against doping and temperature", "of": {"carriers": "holes"}, "method": {"name": "Boltzmann equation at a constant relaxation time, on HSE06's bands with spin–orbit coupling, as our own script fitted them to its levels and r²SCAN's", "program": "The DFT code and BoltzTraP2 26.3.1", "known_error": "In our only tests with gaps over 1 eV in r²SCAN, on three oxides and TiCoSb, whose gaps reach 2.2 eV, it fell short of all 14 measured coefficients, typically by a third. Our checks add no k-points between the lines that a note describes, so a value can occasionally be off by several times what they show, above all where many bands cross near an edge, as in a supercell."}, "notes": ["Each mass is that of one parabolic band with as many holes and the same conductivity or Seebeck coefficient.", "While one sign of carrier conducts, the coefficient depends on how the relaxation time changes with energy, and not on its length. The second set of values has scattering in proportion to the density of states, which in doped crystals missed measurements by more, nearly always falling short, and sometimes had the wrong sign.", "Doping only moves the Fermi level in the static crystal's bands, which is crude at 10²¹ per cm³. Phonon drag and polarons are left out, and whether the crystal can be so doped or so heated isn't calculated.", "The remaining notes are on the crystal's structure and ground state.", "The gap in r²SCAN is typically 20 to 30% too narrow, by our tests."], "caution": "Some of these results are doubtful; see the notes after them.", "values": {"net_doping_per_cm3": [1e+18, 1e+19, 1e+20, 1e+21], "seebeck_coefficient_microvolt_per_K": {"300 K": [770, 572, 373, 173], "600 K": [801, 602, 403, 201], "900 K": [813, 614, 416, 213]}, "seebeck_coefficient_with_scattering_by_density_of_states_microvolt_per_K": {"300 K": [752, 554, 356, 166], "600 K": [808, 610, 411, 212], "900 K": [824, 625, 426, 225]}, "seebeck_coefficient_by_axis_microvolt_per_K": {"best conducting": {"300 K": [771, 573, 374, 174], "600 K": [800, 602, 403, 200], "900 K": [811, 612, 413, 210]}, "second": {"300 K": [753, 554, 358, 171], "600 K": [804, 605, 407, 207], "900 K": [829, 631, 432, 232]}, "third": {"300 K": [756, 557, 360, 168], "600 K": [808, 609, 411, 211], "900 K": [847, 648, 450, 253]}}, "conductivity_over_relaxation_time_1e18_per_ohm_m_s": {"300 K": [0.0032, 0.032, 0.32, 3.0], "600 K": [0.0021, 0.021, 0.21, 2.0], "900 K": [0.0016, 0.016, 0.16, 1.4]}, "conductivity_over_relaxation_time_by_axis_1e18_per_ohm_m_s": {"best conducting": {"300 K": [0.0089, 0.089, 0.89, 8.2], "600 K": [0.0059, 0.059, 0.59, 5.4], "900 K": [0.0043, 0.043, 0.43, 4.0]}, "second": {"300 K": [0.00055, 0.0055, 0.053, 0.46], "600 K": [0.00034, 0.0034, 0.034, 0.32], "900 K": [0.00026, 0.0026, 0.026, 0.25]}, "third": {"300 K": [0.00026, 0.0026, 0.025, 0.22], "600 K": [0.00017, 0.0017, 0.016, 0.15], "900 K": [0.00013, 0.0013, 0.013, 0.12]}}, "fermi_level_below_the_valence_band_top_eV": {"300 K": [-0.18, -0.12, -0.06, 0.01], "600 K": [-0.41, -0.29, -0.17, -0.04], "900 K": [-0.64, -0.46, -0.28, -0.1]}, "conductivity_mass_in_electron_masses": {"300 K": [8.7, 8.7, 8.8, 9.5], "600 K": [13, 13, 13, 14], "900 K": [18, 18, 18, 19]}, "seebeck_mass_in_electron_masses": {"300 K": [8.5, 8.5, 8.4, 7.6], "600 K": [5.4, 5.4, 5.3, 4.8], "900 K": [4.0, 4.0, 3.9, 3.6]}, "highest_power_factor_over_relaxation_time_1e10_W_per_m_K2_s": {"300 K": 9.0, "600 K": 7.9, "900 K": 6.6}, "doping_at_that_power_factor_per_cm3": {"300 K": 8e+20, "600 K": 1e+21, "900 K": 1e+21}, "seebeck_coefficient_at_that_power_factor_microvolt_per_K": {"300 K": 190, "600 K": 201, "900 K": 213}, "gap_of_these_bands_eV": 3.96}, "structure": {"cell": {"a": 7.34, "b": 6.941, "c": 13.411, "beta": 104.22}, "sites": [["K", "4e", 0.0867, 0.1328, 0.3935], ["K", "4e", 0.4116, 0.6531, 0.1035], ["Mg", "4e", 0.2052, 0.2048, 0.1528], ["N", "4e", 0.0666, 0.7264, 0.4418], ["N", "4e", 0.2704, 0.5385, 0.7422], ["N", "4e", 0.2323, 0.0553, 0.7464], ["N", "4e", 0.3865, 0.2437, 0.0555], ["H", "4e", 0.1029, 0.6082, 0.4877], ["H", "4e", 0.192, 0.657, 0.7476], ["H", "4e", 0.1637, 0.7248, 0.3988], ["H", "4e", 0.134, 0.0196, 0.7853], ["H", "4e", 0.402, 0.5945, 0.7541], ["H", "4e", 0.3841, 0.119, 0.0145], ["H", "4e", 0.3527, 0.005, 0.7943], ["H", "4e", 0.4774, 0.75, 0.4022]], "relaxed_in": "r²SCAN", "starting_structure": "a calculated one from the Materials Project"}, "ground_state": {"method": "r²SCAN", "program": "dft", "energy_above_hull_meV_per_atom": 0, "magnetic_order": "none"}, "notes_on_the_results": {"notes": ["The holes are so heavy that they may hop rather than move in bands, which the calculation assumes.", "The bands are r²SCAN's, corrected by a fit to HSE06's own levels at 34 k-points. Near the edges the fit misses a point that is left out of it by about 1 meV, on average.", "The bands have a gap of 3.96 eV, against a gap of 3.07 eV in r²SCAN with spin–orbit coupling.", "The sums count the calculated bands' states within 1.2 eV of the band edges, with BoltzTraP2's limit on the Fermi function's argument (fd._FD_XMAX) set to 60. For the second set, our script finds the mean squared velocity at each energy in bins of 0.005 meV, on up to eight randomly shifted k-meshes.", "BoltzTraP2 interpolated the bands from 554 k-points that symmetry leaves distinct, and misses further points near the edges by about 1 meV. The crystal's lattice planes lie up to 13.0 Å apart, so each k-point near a band edge was put on a line of 16 across the zone, at right angles to those planes. As a check, the sums were repeated with lines of half as many, and with a Fourier series that is smoother from one line to the next, each time with other random shifts. That changes the given tables of Seebeck coefficients and conductivities by 4% or less, with a coefficient's size taken as at least 86 μV/K and at most 500.", "The values without an axis are for grains of all orientations side by side. In so low a symmetry the axes are the conductivity's principal ones, which are found anew at each doping and temperature. It can conduct under 5% as well along the third as it does at best, so the coefficient there is of little use.", "The highest power factor is sought among the dopings of 10¹⁷ to 10²¹ per cm³ that give the coefficient the carriers' own sign, and leave the Fermi level within 0.5 eV of the gap. At 600 and 900 K it is still rising at one of those limits."]}, "run_times": {"this_property": ["r²SCAN+SOC single point with band energies, 5 runs (60 atoms, 18 k-points): from 28 s (bands at 4 k-points) to 3.0 min (bands at 39 k-points) on 16 vCPUs (Intel Xeon), summing to 8.0 min.", "Gaussian-process model of a hybrid's correction to the bands, 3 runs: 2 to 3 s each on 4 vCPUs (Intel Xeon), summing to 7 s.", "HSE06+SOC single point with band energies, 5 runs (60 atoms, 9 k-points, bands at 6 k-points, light settings): 2.8 to 4.7 min each on 32 vCPUs (Intel Xeon), summing to 18 min.", "r²SCAN+SOC single point with band energies, 7 runs (60 atoms, 18 k-points, bands at 63 k-points): 72 s to 12 min each on 16 vCPUs (Intel Xeon), summing to 35 min.", "BoltzTraP2, band interpolation and Boltzmann transport, 3 runs (60 atoms, 18 bands): from 21 s (280 irreducible k-points) to 27 s (554 irreducible k-points) on 4 vCPUs (AMD EPYC), summing to 73 s.", "Together these used 21 vCPU-hours."]}}